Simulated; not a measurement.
{"formula": "CaRu4B4", "space_group": "P4_2/n", "property": "Mössbauer parameters", "of": {"nucleus": "99Ru"}, "method": {"name": "r²SCAN", "program": "dft", "known_error": "In our tests its isomer shifts missed 11 measured ones by 0.06 mm/s on average, of a range of 1.9."}, "notes": ["The parameters are for atoms at rest. Velocities are for the γ ray of 89.4 keV. The coupling is eQVzz, for the excited level's tabulated quadrupole moment Q of +231 mb (Stone, IAEA, INDC(NDS)-0833, 2021).", "The isomer shift is against Ru metal, from the density at the nucleus by a straight line that is fitted to the measured shifts of 11 sites. Four of those are complex ions, which we calculated in salts of our own choice. We haven't compared this nucleus's calculated couplings with measured ones."], "structure": {"origin_choice": 2, "cell": {"a": 7.393, "c": 4.057}, "sites": [["Ca", "2a", 0.25, 0.25, 0.25], ["Ru", "8g", 0.1084, 0.6373, 0.1365], ["B", "8g", 0.0487, 0.9195, 0.1376]], "relaxed_in": "r²SCAN", "starting_structure": "a calculated one from the Alexandria database"}, "values": {"sites": {"Ru": {"isomer_shift_mm_per_s": -0.13, "quadrupole_coupling_mm_per_s": 0.9, "Vzz_1e21_V_per_m2": 11.6, "asymmetry": 0.17, "Vzz_axis": "at right angles to c"}}}, "ground_state": {"method": "r²SCAN", "program": "dft", "energy_above_hull_meV_per_atom": 18, "magnetic_order": "none"}, "notes_on_the_results": {"notes": ["By Löwdin's projections, Ru's d orbitals hold 7.17 electrons, and dxy + dx²−y² − (dxz + dyz)/2 − dz² is −0.12, with z along the axis of Vzz. These counts move charge from anions to cations, so they compare only between sites with like neighbours, and to about 0.03 electron. A positive imbalance makes Vzz more positive, but uneven p orbitals, which aren't counted, often outweigh it."]}, "run_times": {"this_property": ["r²SCAN single point with electric field gradients, 2 runs (18 atoms): 9 s (400 k-points) and 16 s (792 k-points) on 16 vCPUs (AMD EPYC).", "r²SCAN single point (18 atoms, 400 k-points): 12 s on 16 vCPUs (AMD EPYC).", "Together these used 9.9 vCPU-minutes."]}}